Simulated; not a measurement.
{"film": "amorphous InGaZnO₄", "defect": "an oxygen vacancy", "method": "Plane-wave PAW DFT in VASP 6.6.1, with the potentials In_d, Ga_d_GW, Zn, O and H, at 450 eV, in a periodic amorphous cell of about 72 metal atoms, made self-consistent at the one k-point (¼, ¼, ¼). Each run begins with a rough one in PBEsol, which in a charged cell gives a BRMIX warning, as it starts from neutral atoms. Every run is a single point at a structure that r²SCAN relaxed in our DFT code, in a cell that a learned potential had quenched. A defect's structure is a minimum from a search about one site. It needn't be the lowest there, nor its charge the stable one. The cell has one defect for about 100 O, and a uniform background cancels any charge. Its O are matched to the perfect film's by the least movement, which also names any vacant site, and a distance from the defect is from the nearest of that site and its H. r²SCAN and LAK are meta-GGAs, and HSE06 is a screened hybrid. A quadrupole coupling, as NMR sees it, is C_Q = eQV_zz/h, where V_zz is the largest principal value in size of the electric field gradient at the nucleus, with the atoms at rest and no spin. η is that tensor's asymmetry, from 0 to 1, and near 1 the sign of C_Q means little. Q is 2.85783 for ²H, −25.58 for ¹⁷O, 772 for ¹¹⁵In, 107 for ⁷¹Ga and 122 for ⁶⁷Zn, in mb (Pyykkö, Mol. Phys. 116, 1328, 2018), the last good to 8%. The cores are frozen, so their polarisation is left out. The atoms described are any H, any hydroxyl's O, the nearest metal to any H on metal and, where electrons are trapped, the nearby metal or pair of metals whose spheres gain most s electrons in r²SCAN. Beside an H, those must also match the metals that hold the electrons in our DFT code. If that leaves no O or no metal, the most changed one is added, which is that within 4 Å whose 1s level the defect moves most, up or down. In, Ga and Zn count as bonded to O within 2.65, 2.35 and 2.5 Å, and to H within 2.45, 2.2 and 2.25, and H to O within 1.3.", "film's_making": "The film is modelled by 8 cubic, periodic and stoichiometric cells of 168 atoms, with no surface and no hydrogen of their own. A learned potential cooled each from a melt, at 10 K/ps from 1,900 to 700 K, at no pressure. r²SCAN relaxed the cells to zero pressure, though a cube keeps a shear stress of about 1 GPa, and aged them: it put a vacancy (neutral, and +2) or a proton at each O, or a hydride beside each metal atom, relaxed, undid that and relaxed again, and kept any form that was over 0.04 eV lower with no O–O or metal–metal bond. A wider search can still find lower ones. A sputtered or ALD film isn't made so, and its structure may differ.", "known_errors": "Against PySCF's r²SCAN with all electrons in 11 small molecules, the gradients at In, Ga and Zn were on average 10 to 12% too small with the usual potentials, and 2 to 4% with semicore ones, which free the next s and p shells. With either they were about 4% too small at O, and 3% too large at H. In four cells of amorphous InGaZnO₄, semicore potentials raised In's by 10%, Ga's by 9% and Zn's by 4%. No value here is corrected for that. In five defects' cells with the usual potentials, a cutoff of 600 eV or four k-points moved an element's in r²SCAN by under 1% on average. No larger cell was tried, and no second code has repeated a film.", "lab_check": "Against seven measured couplings of Zn, Ga and O in crystalline oxides and hydroxides, r²SCAN's median miss was 20%, which misses our bar of 15%, LAK's 20% and HSE06's 18%. r²SCAN's were 20 to 26% too small at three Ga, 43% at the one Zn, and up to 17% too large at three O. With semicore potentials, which we tried afterwards, its median miss was 18%. We found none at In or H, or in a film.", "series": "Quadrupole couplings: oxygen vacancies in amorphous InGaZnO₄", "cell": {"name": "cell 2, site 132", "atoms_with_no_defect": "In24 Ga24 Zn24 O96", "side_Å": 12.93, "film's_density_g/cm³": 5.84}, "charge": "+2", "metals_about_the_vacant_site_in_the_perfect_film": "Ga2Zn", "atoms_within_4_Å_of_the_defect_or_described_below,_by_their_numbers_in_this_cell,_xyz_in_Å": "the vacant site: 0.00 0.00 0.00; O 101: -0.62 -1.78 -0.61; Ga 25: -0.95 -0.46 -1.87; Zn 58: 0.73 -1.94 0.78; O 140: 1.41 2.16 -0.02; Ga 47: 0.02 2.32 1.23; O 108: -2.25 0.70 -1.18; O 114: 0.45 0.35 -2.71; O 137: -0.09 1.08 2.59; O 117: 2.48 -0.65 1.42; Zn 65: 1.90 1.29 -1.90; O 149: -1.71 2.65 0.62; In 6: -3.03 0.80 0.82; O 87: -2.59 -0.84 1.90; Zn 67: -1.07 -0.79 3.10; O 109: -0.02 -2.29 2.54; Zn 60: 1.63 0.14 3.03; Zn 56: -2.11 2.64 -1.41; In 1: 3.39 1.26 0.86; O 79: 2.14 -3.23 0.39; O 82: -2.14 -1.42 -2.93; In 4: -2.31 -3.05 -0.88; O 155: 3.68 0.91 -1.16", "nuclei": [{"nucleus": "¹⁷O of atom 101", "is": "the most changed O within 4 Å", "neighbours_(and_how_many_O_each_metal_has)": "Ga at 1.86 Å (4 O), Zn at 1.95 Å (4 O), In at 2.13 Å (6 O)", "from_the_defect_Å": 1.99, "in_the_perfect_film": "Ga at 1.91 Å (5 O), Zn at 1.99 Å (4 O), In at 2.01 Å (5 O)", "moved_from_there_Å": 0.58, "in_the_perfect_film_in_r²SCAN": {"C_Q_MHz": 4.61, "η": 0.58}, "C_Q_MHz": {"r²SCAN": 6.11, "LAK": 5.67, "HSE06": 6.35}, "η": {"r²SCAN": 0.21, "LAK": 0.25, "HSE06": 0.21}}, {"nucleus": "⁶⁷Zn of atom 58", "is": "the most changed metal within 4 Å", "neighbours": "O at 1.94, 1.95, 1.95 and 2.26 Å; nearest metal Zn at 3.15 Å", "from_the_defect_Å": 2.22, "in_the_perfect_film": "O at 1.98, 1.99, 2.00 and 2.01 Å; nearest metal Ga at 2.99 Å", "moved_from_there_Å": 0.3, "in_the_perfect_film_in_r²SCAN": {"C_Q_MHz": 16.2, "η": 0.76}, "C_Q_MHz": {"r²SCAN": 27.6, "LAK": 28.2, "HSE06": 28.0}, "η": {"r²SCAN": 0.06, "LAK": 0.07, "HSE06": 0.05}}], "other_atoms_within_4_Å": {"columns": "the atom (and its neighbours), its distance from the defect in Å, C_Q in MHz in the perfect film in r²SCAN, the same here in r²SCAN, LAK and HSE06, and η here in r²SCAN", "rows": ["Ga 25 (4 O, was 5 O) 2.15 10.5 -13.5 -13.5 -14.3 0.74", "O 140 (In2GaZn) 2.58 -2.20 -3.03 -2.86 -3.10 0.16", "Ga 47 (4 O) 2.63 8.6 18.1 18.2 19.0 0.32", "O 108 (InGaZn, was InGaZn2) 2.64 2.57 3.41 3.22 3.57 0.77", "O 114 (GaZn2) 2.77 4.85 5.59 5.08 5.81 0.35", "O 137 (GaZn3) 2.81 2.59 -3.24 -3.06 -3.42 0.70", "O 117 (In2Zn2, was In2Zn) 2.93 4.65 2.31 2.06 2.53 0.36", "Zn 65 (4 O) 2.98 -31.8 -27.2 27.8 -28.3 0.99", "O 149 (InGaZn2) 3.21 -2.41 -2.82 -2.66 -2.93 0.30", "In 6 (5 O) 3.24 175 155 152 164 0.64", "O 87 (InGaZn) 3.32 5.36 5.44 5.04 5.69 0.89", "Zn 67 (4 O) 3.38 -23.8 29.6 29.9 30.3 0.66", "O 109 (Zn4) 3.42 1.69 2.33 2.21 2.39 0.08", "Zn 60 (4 O) 3.44 21.4 16.3 16.4 16.8 0.92", "Zn 56 (4 O) 3.66 -19.4 -19.7 -19.9 -20.5 0.82", "In 1 (6 O, was 5 O) 3.71 304 265 262 281 0.87", "O 79 (InGaZn2) 3.89 2.06 0.81 0.66 0.94 0.22", "O 82 (In2GaZn, was InGaZn) 3.89 -4.81 -3.83 -3.51 -4.07 0.76", "In 4 (6 O, was 5 O) 3.92 -207 150 148 161 0.28", "O 155 (InGaZn2) 3.97 -2.79 -2.96 -2.75 -3.18 0.33"]}, "run_times": ["r²SCAN ground state, with core levels and field gradients, in VASP, 2 runs (167 to 168 atoms): 715 to 1,333 s each on 16 vCPUs (AMD EPYC).", "LAK ground state, with core levels and field gradients, in VASP (167 atoms): 830 s on 16 vCPUs (AMD EPYC).", "HSE06 ground state, with core levels and field gradients, in VASP (167 atoms): 2,582 s on 16 vCPUs (AMD EPYC)."]}